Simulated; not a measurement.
{"formula": "CsBaAcCl6", "space_group": "P-31c", "property": "Bader charges", "method": {"name": "r²SCAN+rVV10, with Bader's analysis of the density", "program": "our DFT code", "known_error": "In our tests on over 100 crystals, our DFT code's and VASP's mean charges of an element differed by 0.01 e in the median, and by about 0.3 e at most, in perchlorates, where our DFT code's match a calculation with all the electrons."}, "notes": ["A Bader charge is not an oxidation state: in a salt it's usually smaller, and in an alloy it also counts how the atoms share the space.", "Our own script averages the atoms' charges, and gives any maximum of the density on a bond between two like atoms of a non-metal or metalloid to those atoms.", "The values leave out spin–orbit coupling.", "The remaining notes are on the crystal's structure and ground state.", "The gap of a halide in r²SCAN+rVV10 is typically 25 to 35% too narrow, by our tests."], "caution": "The crystal's structure or ground state is in some doubt; see the notes after the results.", "structure": {"cell": {"a": 8.037, "c": 12.946}, "sites": [["Cs", "2b", 0, 0, 0], ["Ba", "2c", "1/3", "2/3", 0.25], ["Ac", "2d", "2/3", "1/3", 0.25], ["Cl", "12i", 0.0164, 0.3811, 0.6298]], "relaxed_in": "r²SCAN+rVV10", "starting_structure": "a calculated one from the Alexandria database"}, "values": {"mean_charges_e": {"Cs": 0.89, "Ba": 1.62, "Ac": 2.26, "Cl": -0.8}, "mean_basin_volumes_Å3": {"Cs": 39.4, "Ba": 28.2, "Ac": 24.9, "Cl": 39.3}}, "ground_state": {"method": "r²SCAN+rVV10", "program": "our DFT code", "energy_above_hull_meV_per_atom": 154, "magnetic_order": "none"}, "notes_on_the_results": {"notes": ["The basins leave out 9% of the cell, where the density is under 0.001 electrons per bohr³.", "The remaining notes are on the crystal's structure and ground state.", "The crystal lies 154 meV per atom above another structure of this formula, one from our own calculations in space group P-6."]}, "run_times": {"this_property": ["Our DFT code, r²SCAN+rVV10 single point with Bader charges (18 atoms, 75 k-points): 25 s on 16 vCPUs (Intel Xeon)."]}}